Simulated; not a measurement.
{"series": "Ions by the loss of X from CBrI2X, in the gas", "what_changes": "the ligand X", "about": "These values are gathered from the members' own records, and the series may have further members that aren't given here. A pair of members is compared in the methods that have both. The methods disagree on it if two put it in opposite orders, each by more than any stated margin, and it's otherwise too close to tell if one is within that margin. Signs are counted likewise. A percentage is null where the mean size is within the margin. Agreement between methods doesn't show that they're right.", "quantities": [{"quantity": "the threshold at 0 K of dissociative attachment, with the electron on what is lost, in eV", "methods_and_checks": ["A threshold is the least energy that an electron has to bring for the parts at rest, with no barrier or resonance calculated, and a negative one means that the step gives out energy. Single points in PySCF, in a triple-zeta basis with diffuse functions (quadruple zeta for CCSD(T)), on ωB97X-D3(BJ) structures, with a shared spin–orbit shift and, unless the value is vertical, zero-point energy. A member may never have been made. Each ion has the lowest form that any start reached. Other isomers weren't searched for, and may lie lower. Thresholds of attachment aren't checked against measurements."], "members": [{"member": "e⁻ + CHBrI2 → CBrI2 + H⁻ (X = H)", "ωB97M-V": 3.16, "PBE0-D3(BJ)": 3.14, "r²SCAN-D4": 2.98, "B2GP-PLYP-D3(BJ)": 3.31, "CCSD(T)": 3.17}, {"member": "e⁻ + CFBrI2 → CBrI2 + F⁻ (X = F)", "ωB97M-V": 1.02, "PBE0-D3(BJ)": 0.93, "r²SCAN-D4": 0.9, "B2GP-PLYP-D3(BJ)": 0.84, "CCSD(T)": 0.9}, {"member": "e⁻ + CClBrI2 → CBrI2 + Cl⁻ (X = Cl)", "ωB97M-V": -0.7, "PBE0-D3(BJ)": -0.78, "r²SCAN-D4": -0.93, "B2GP-PLYP-D3(BJ)": -0.71, "CCSD(T)": -0.72}], "agreement": {"margin": 0.05, "all methods": {"on_each_member's_sign": {"agree": 3, "disagree": 0}, "on_each_pair's_order": {"agree": 3, "disagree": 0}}, "PBE0-D3(BJ) against ωB97M-V": {"on_each_member's_sign": {"agree": 3, "disagree": 0}, "on_each_pair's_order": {"agree": 3, "disagree": 0}, "mean_difference": -0.0633, "mean_absolute_difference_as_percent_of_the_mean_size": 3.9, "mean_absolute_difference_in_changes_between_members_as_percent_of_their_mean_size": 1.8}, "r²SCAN-D4 against ωB97M-V": {"on_each_member's_sign": {"agree": 3, "disagree": 0}, "on_each_pair's_order": {"agree": 3, "disagree": 0}, "mean_difference": -0.177, "mean_absolute_difference_as_percent_of_the_mean_size": 10.9, "mean_absolute_difference_in_changes_between_members_as_percent_of_their_mean_size": 2.8}, "B2GP-PLYP-D3(BJ) against ωB97M-V": {"on_each_member's_sign": {"agree": 3, "disagree": 0}, "on_each_pair's_order": {"agree": 3, "disagree": 0}, "mean_difference": -0.0133, "mean_absolute_difference_as_percent_of_the_mean_size": 7.0, "mean_absolute_difference_in_changes_between_members_as_percent_of_their_mean_size": 8.5}, "CCSD(T) against ωB97M-V": {"on_each_member's_sign": {"agree": 3, "disagree": 0}, "on_each_pair's_order": {"agree": 3, "disagree": 0}, "mean_difference": -0.0433, "mean_absolute_difference_as_percent_of_the_mean_size": 3.1, "mean_absolute_difference_in_changes_between_members_as_percent_of_their_mean_size": 3.4}}}, {"quantity": "the threshold at 0 K of dissociative ionisation, in eV", "methods_and_checks": ["A threshold is the least energy that an electron has to bring for the parts at rest, with no barrier or resonance calculated, and a negative one means that the step gives out energy. Single points in PySCF, in a triple-zeta basis with diffuse functions (quadruple zeta for CCSD(T)), on ωB97X-D3(BJ) structures, with a shared spin–orbit shift and, unless the value is vertical, zero-point energy. A member may never have been made. Each ion has the lowest form that any start reached. Other isomers weren't searched for, and may lie lower. The check that follows covers only the members that are marked as within it. On 16 measured thresholds of dissociative ionisation (of halomethanes, three hydrides and three carbonyls), ωB97M-V is off by a mean of 0.25 eV (2.1%), which passes the limit of 3% that was set beforehand, as do its trends."], "members": [{"member": "e⁻ + CHBrI2 → CBrI2⁺ + H + 2 e⁻ (X = H)", "note": "It's within the check.", "ωB97M-V": 11.52, "PBE0-D3(BJ)": 11.31, "r²SCAN-D4": 11.19, "B2GP-PLYP-D3(BJ)": 11.28, "CCSD(T)": 11.46}, {"member": "e⁻ + CFBrI2 → CBrI2⁺ + F + 2 e⁻ (X = F)", "note": "It's within the check.", "ωB97M-V": 11.95, "PBE0-D3(BJ)": 11.73, "r²SCAN-D4": 11.72, "B2GP-PLYP-D3(BJ)": 11.65, "CCSD(T)": 11.81}, {"member": "e⁻ + CClBrI2 → CBrI2⁺ + Cl + 2 e⁻ (X = Cl)", "note": "It's within the check.", "ωB97M-V": 10.48, "PBE0-D3(BJ)": 10.33, "r²SCAN-D4": 10.18, "B2GP-PLYP-D3(BJ)": 10.26, "CCSD(T)": 10.37}], "agreement": {"margin": 0.05, "all methods": {"on_each_member's_sign": {"agree": 3, "disagree": 0}, "on_each_pair's_order": {"agree": 3, "disagree": 0}}, "PBE0-D3(BJ) against ωB97M-V": {"on_each_member's_sign": {"agree": 3, "disagree": 0}, "on_each_pair's_order": {"agree": 3, "disagree": 0}, "mean_difference": -0.193, "mean_absolute_difference_as_percent_of_the_mean_size": 1.7, "mean_absolute_difference_in_changes_between_members_as_percent_of_their_mean_size": 4.8}, "r²SCAN-D4 against ωB97M-V": {"on_each_member's_sign": {"agree": 3, "disagree": 0}, "on_each_pair's_order": {"agree": 3, "disagree": 0}, "mean_difference": -0.287, "mean_absolute_difference_as_percent_of_the_mean_size": 2.5, "mean_absolute_difference_in_changes_between_members_as_percent_of_their_mean_size": 6.8}, "B2GP-PLYP-D3(BJ) against ωB97M-V": {"on_each_member's_sign": {"agree": 3, "disagree": 0}, "on_each_pair's_order": {"agree": 3, "disagree": 0}, "mean_difference": -0.253, "mean_absolute_difference_as_percent_of_the_mean_size": 2.2, "mean_absolute_difference_in_changes_between_members_as_percent_of_their_mean_size": 5.4}, "CCSD(T) against ωB97M-V": {"on_each_member's_sign": {"agree": 3, "disagree": 0}, "on_each_pair's_order": {"agree": 3, "disagree": 0}, "mean_difference": -0.103, "mean_absolute_difference_as_percent_of_the_mean_size": 0.9, "mean_absolute_difference_in_changes_between_members_as_percent_of_their_mean_size": 5.4}}}, {"quantity": "the threshold at 0 K of dissociative attachment, with the electron on what remains, in eV", "methods_and_checks": ["A threshold is the least energy that an electron has to bring for the parts at rest, with no barrier or resonance calculated, and a negative one means that the step gives out energy. Single points in PySCF, in a triple-zeta basis with diffuse functions (quadruple zeta for CCSD(T)), on ωB97X-D3(BJ) structures, with a shared spin–orbit shift and, unless the value is vertical, zero-point energy. A member may never have been made. Each ion has the lowest form that any start reached. Other isomers weren't searched for, and may lie lower. Thresholds of attachment aren't checked against measurements."], "members": [{"member": "e⁻ + CHBrI2 → CBrI2⁻ + H (X = H)", "ωB97M-V": 1.58, "PBE0-D3(BJ)": 1.45, "r²SCAN-D4": 1.29, "B2GP-PLYP-D3(BJ)": 1.48, "CCSD(T)": 1.45}, {"member": "e⁻ + CFBrI2 → CBrI2⁻ + F (X = F)", "ωB97M-V": 2.01, "PBE0-D3(BJ)": 1.88, "r²SCAN-D4": 1.82, "B2GP-PLYP-D3(BJ)": 1.85, "CCSD(T)": 1.8}, {"member": "e⁻ + CClBrI2 → CBrI2⁻ + Cl (X = Cl)", "ωB97M-V": 0.54, "PBE0-D3(BJ)": 0.47, "r²SCAN-D4": 0.28, "B2GP-PLYP-D3(BJ)": 0.46, "CCSD(T)": 0.36}], "agreement": {"margin": 0.05, "all methods": {"on_each_member's_sign": {"agree": 3, "disagree": 0}, "on_each_pair's_order": {"agree": 3, "disagree": 0}}, "PBE0-D3(BJ) against ωB97M-V": {"on_each_member's_sign": {"agree": 3, "disagree": 0}, "on_each_pair's_order": {"agree": 3, "disagree": 0}, "mean_difference": -0.11, "mean_absolute_difference_as_percent_of_the_mean_size": 8.0, "mean_absolute_difference_in_changes_between_members_as_percent_of_their_mean_size": 4.1}, "r²SCAN-D4 against ωB97M-V": {"on_each_member's_sign": {"agree": 3, "disagree": 0}, "on_each_pair's_order": {"agree": 3, "disagree": 0}, "mean_difference": -0.247, "mean_absolute_difference_as_percent_of_the_mean_size": 17.9, "mean_absolute_difference_in_changes_between_members_as_percent_of_their_mean_size": 6.8}, "B2GP-PLYP-D3(BJ) against ωB97M-V": {"on_each_member's_sign": {"agree": 3, "disagree": 0}, "on_each_pair's_order": {"agree": 3, "disagree": 0}, "mean_difference": -0.113, "mean_absolute_difference_as_percent_of_the_mean_size": 8.2, "mean_absolute_difference_in_changes_between_members_as_percent_of_their_mean_size": 5.4}, "CCSD(T) against ωB97M-V": {"on_each_member's_sign": {"agree": 3, "disagree": 0}, "on_each_pair's_order": {"agree": 3, "disagree": 0}, "mean_difference": -0.173, "mean_absolute_difference_as_percent_of_the_mean_size": 12.6, "mean_absolute_difference_in_changes_between_members_as_percent_of_their_mean_size": 5.4}}}]}